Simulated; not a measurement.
{"series": "Capture at the (+2/+1) level of Os on a cation's site, in several hosts", "what_changes": "the host", "about": "These values are gathered from the members' own records, and the series may have further members that aren't given here. A pair of members is compared in the methods that have both. The methods disagree on it if two put it in opposite orders, each by more than any stated margin, and it's otherwise too close to tell if one is within that margin. Signs are counted likewise. A percentage is null where the mean size is within the margin. Agreement between methods doesn't show that they're right.", "quantities": [{"quantity": "the level above the valence band, in eV", "methods_and_checks": ["DFT, in supercells of 120 to 224 sites, with the screened hybrid HSE06, r²SCAN with 1/ε∞ of exact exchange (DD-r²SCAN), the middle-range hybrid HISS and plain r²SCAN. Each has its own band edges and its own curves, along the line between the two charges' minima. A small v is a vacancy. HSE06's levels passed their lab check, missing 55 measured ones, mostly in Si, Ge and GaN, by 0.13 eV on average (10% of the gap), while HISS's and r²SCAN's failed it. HSE06's differences within a host missed by 0.14 eV, nearly their own mean size, its only three in oxides were about 0.4 eV too shallow, and no gate oxide or silicon nitride was checked."], "members": [{"member": "Os_Cd in zinc-blende CdTe", "HSE06": 0.45, "HISS": 0.43}, {"member": "Os_In in bixbyite In₂O₃", "note": "It lies on site 1 of In's 2 kinds (6 O at a mean 2.18 Å in the crystal).", "HSE06": 2.13, "DD-r²SCAN": 2.59, "HISS": 2.49, "r²SCAN": 1.57}, {"member": "Os_Ga in crystalline InGaZnO₄, with Ga and Zn ordered in rows", "note": "Its own record has further notes.", "HSE06": 1.98, "DD-r²SCAN": 2.5, "HISS": 2.36, "r²SCAN": 1.25}, {"member": "Os_Ga in wurtzite GaN", "HSE06": 1.02, "DD-r²SCAN": 1.24, "HISS": 1.23}, {"member": "Os_Ti in tetragonal SrTiO₃", "note": "Its own record has further notes.", "HSE06": 1.29, "HISS": 1.46, "r²SCAN": 0.86}, {"member": "Os_Ti in rutile TiO₂", "note": "Its own record has further notes.", "HSE06": 1.29, "DD-r²SCAN": 1.28, "HISS": 1.44, "r²SCAN": 0.84}, {"member": "Os_Ge in rutile GeO₂", "note": "Its own record has further notes.", "HSE06": 0.82, "DD-r²SCAN": 1.16, "HISS": 1.1, "r²SCAN": 0.23}, {"member": "Os_Ga in β-Ga₂O₃", "note": "It lies on site 2 of Ga's 2 kinds (6 O at a mean 2.00 Å in the crystal).", "HSE06": 1.88, "DD-r²SCAN": 2.51, "HISS": 2.33, "r²SCAN": 1.22}, {"member": "Os_Zr in monoclinic ZrO₂", "note": "Its own record has further notes.", "HSE06": 1.37, "DD-r²SCAN": 1.59, "HISS": 1.58, "r²SCAN": 0.94}, {"member": "Os_Al in wurtzite AlN", "note": "Its own record has further notes.", "HSE06": 1.36, "DD-r²SCAN": 1.82, "HISS": 1.68, "r²SCAN": 0.96}, {"member": "Os_Hf in monoclinic HfO₂", "note": "Its own record has further notes.", "HSE06": 1.35, "DD-r²SCAN": 1.59, "HISS": 1.56, "r²SCAN": 0.87}, {"member": "Os_Si in β-Si₃N₄", "note": "Its own record has further notes. It's outside the gap in r²SCAN.", "HSE06": 0.17, "HISS": 0.4}, {"member": "Os_Mg in rock-salt MgO", "note": "Its own record has further notes.", "HSE06": 2.5, "DD-r²SCAN": 3.53, "HISS": 3.04, "r²SCAN": 1.82}, {"member": "Os_Si in α-quartz SiO₂", "note": "Its own record has further notes.", "DD-r²SCAN": 2.29, "HISS": 1.32}, {"member": "Os_Al in α-Al₂O₃", "DD-r²SCAN": 3.17, "HISS": 2.68, "r²SCAN": 1.68}]}, {"quantity": "the mean of the two charges' relaxation energies, in eV", "methods_and_checks": ["DFT, in supercells of 120 to 224 sites, with the screened hybrid HSE06, r²SCAN with 1/ε∞ of exact exchange (DD-r²SCAN), the middle-range hybrid HISS and plain r²SCAN. Each has its own band edges and its own curves, along the line between the two charges' minima. A small v is a vacancy. These missed their lab check: 20 in HSE06, mostly in GaN, were too large by 0.17 eV on average (53% of their mean), as an offset and not a factor, though changes within a host were good to 28%."], "members": [{"member": "Os_Cd in zinc-blende CdTe", "r²SCAN": 0.22}, {"member": "Os_In in bixbyite In₂O₃", "note": "It lies on site 1 of In's 2 kinds (6 O at a mean 2.18 Å in the crystal). r²SCAN's rests on an extended curve.", "HSE06": 0.75, "HISS": 0.86, "r²SCAN": 0.61}, {"member": "Os_Ga in crystalline InGaZnO₄, with Ga and Zn ordered in rows", "note": "Its own record has further notes.", "HSE06": 0.92, "DD-r²SCAN": 0.98}, {"member": "Os_Ga in wurtzite GaN", "HSE06": 0.51, "DD-r²SCAN": 0.52, "r²SCAN": 0.46}, {"member": "Os_Ti in tetragonal SrTiO₃", "note": "Its own record has further notes.", "HSE06": 0.9, "DD-r²SCAN": 0.89, "HISS": 1.0, "r²SCAN": 0.75}, {"member": "Os_Ti in rutile TiO₂", "note": "Its own record has further notes.", "HSE06": 0.84, "HISS": 0.95}, {"member": "Os_Ge in rutile GeO₂", "note": "Its own record has further notes.", "HSE06": 0.75, "HISS": 0.86}, {"member": "Os_Ga in β-Ga₂O₃", "note": "It lies on site 2 of Ga's 2 kinds (6 O at a mean 2.00 Å in the crystal).", "HSE06": 0.87, "DD-r²SCAN": 0.93, "HISS": 0.96, "r²SCAN": 0.81}, {"member": "Os_Zr in monoclinic ZrO₂", "note": "Its own record has further notes.", "HSE06": 1.48, "DD-r²SCAN": 1.52, "HISS": 1.65, "r²SCAN": 1.31}, {"member": "Os_Al in wurtzite AlN", "note": "Its own record has further notes.", "HSE06": 0.67, "HISS": 0.73}, {"member": "Os_Hf in monoclinic HfO₂", "note": "Its own record has further notes.", "HSE06": 1.53, "DD-r²SCAN": 1.58, "HISS": 1.69}, {"member": "Os_Si in β-Si₃N₄", "note": "Its own record has further notes. r²SCAN's rests on an extended curve.", "HISS": 0.61}, {"member": "Os_Mg in rock-salt MgO", "note": "Its own record has further notes.", "DD-r²SCAN": 1.25, "HISS": 1.25, "r²SCAN": 1.12}, {"member": "Os_Si in α-quartz SiO₂", "note": "Its own record has further notes. r²SCAN's rests on an extended curve.", "HSE06": 1.31, "DD-r²SCAN": 1.41, "HISS": 1.38, "r²SCAN": 1.25}, {"member": "Os_Al in α-Al₂O₃", "HSE06": 1.05, "DD-r²SCAN": 1.12, "HISS": 1.12, "r²SCAN": 1.0}]}, {"quantity": "the classical barrier to capturing an electron, in eV, where the level is in the gap and the curves give one under 2.5", "methods_and_checks": ["DFT, in supercells of 120 to 224 sites, with the screened hybrid HSE06, r²SCAN with 1/ε∞ of exact exchange (DD-r²SCAN), the middle-range hybrid HISS and plain r²SCAN. Each has its own band edges and its own curves, along the line between the two charges' minima. A small v is a vacancy. These missed their lab check: half of 16 in HSE06 were 0.12 to 2.3 eV where the measured activation energy is under 0.09, so a high one doesn't show that the real capture is slow."], "members": [{"member": "Os_Cd in zinc-blende CdTe", "note": "HSE06's, DD-r²SCAN's, HISS's and r²SCAN's rest on an extended curve."}, {"member": "Os_In in bixbyite In₂O₃", "note": "It lies on site 1 of In's 2 kinds (6 O at a mean 2.18 Å in the crystal). DD-r²SCAN's and r²SCAN's rest on an extended curve.", "HSE06": 0.02, "DD-r²SCAN": 0.01, "HISS": 0.01}, {"member": "Os_Ga in crystalline InGaZnO₄, with Ga and Zn ordered in rows", "note": "Its own record has further notes.", "HSE06": 0.0, "DD-r²SCAN": 0.09, "r²SCAN": 0.02}, {"member": "Os_Ga in wurtzite GaN"}, {"member": "Os_Ti in tetragonal SrTiO₃", "note": "Its own record has further notes."}, {"member": "Os_Ti in rutile TiO₂", "note": "Its own record has further notes."}, {"member": "Os_Ge in rutile GeO₂", "note": "Its own record has further notes."}, {"member": "Os_Ga in β-Ga₂O₃", "note": "It lies on site 2 of Ga's 2 kinds (6 O at a mean 2.00 Å in the crystal). DD-r²SCAN's, HISS's and r²SCAN's rest on an extended curve."}, {"member": "Os_Zr in monoclinic ZrO₂", "note": "Its own record has further notes. HSE06's, DD-r²SCAN's, HISS's and r²SCAN's rest on an extended curve."}, {"member": "Os_Al in wurtzite AlN", "note": "Its own record has further notes. HSE06's is over 2.5."}, {"member": "Os_Hf in monoclinic HfO₂", "note": "Its own record has further notes. HSE06's and r²SCAN's rest on an extended curve."}, {"member": "Os_Si in β-Si₃N₄", "note": "Its own record has further notes. HSE06's is over 2.5."}, {"member": "Os_Mg in rock-salt MgO", "note": "Its own record has further notes. HSE06's and r²SCAN's rest on an extended curve."}, {"member": "Os_Si in α-quartz SiO₂", "note": "Its own record has further notes. HSE06's is over 2.5."}, {"member": "Os_Al in α-Al₂O₃", "note": "HSE06's is over 2.5."}]}, {"quantity": "the classical barrier to capturing a hole, in eV, where the level is in the gap and the curves give one under 2.5", "methods_and_checks": ["DFT, in supercells of 120 to 224 sites, with the screened hybrid HSE06, r²SCAN with 1/ε∞ of exact exchange (DD-r²SCAN), the middle-range hybrid HISS and plain r²SCAN. Each has its own band edges and its own curves, along the line between the two charges' minima. A small v is a vacancy. These missed their lab check: half of 16 in HSE06 were 0.12 to 2.3 eV where the measured activation energy is under 0.09, so a high one doesn't show that the real capture is slow."], "members": [{"member": "Os_Cd in zinc-blende CdTe", "HSE06": 0.03, "DD-r²SCAN": 0.07, "HISS": 0.01, "r²SCAN": 0.02}, {"member": "Os_In in bixbyite In₂O₃", "note": "It lies on site 1 of In's 2 kinds (6 O at a mean 2.18 Å in the crystal)."}, {"member": "Os_Ga in crystalline InGaZnO₄, with Ga and Zn ordered in rows", "note": "Its own record has further notes. HSE06's, DD-r²SCAN's and HISS's rest on an extended curve.", "r²SCAN": 0.07}, {"member": "Os_Ga in wurtzite GaN", "note": "HSE06's, DD-r²SCAN's, HISS's and r²SCAN's rest on an extended curve.", "r²SCAN": 0.02}, {"member": "Os_Ti in tetragonal SrTiO₃", "note": "Its own record has further notes. HSE06's, DD-r²SCAN's, HISS's and r²SCAN's rest on an extended curve.", "HSE06": 0.05, "DD-r²SCAN": 0.07, "HISS": 0.06, "r²SCAN": 0.0}, {"member": "Os_Ti in rutile TiO₂", "note": "Its own record has further notes. HSE06's, DD-r²SCAN's, HISS's and r²SCAN's rest on an extended curve.", "HISS": 0.07, "r²SCAN": 0.02}, {"member": "Os_Ge in rutile GeO₂", "note": "Its own record has further notes.", "HSE06": 0.0, "DD-r²SCAN": 0.04, "HISS": 0.02, "r²SCAN": 0.07}, {"member": "Os_Ga in β-Ga₂O₃", "note": "It lies on site 2 of Ga's 2 kinds (6 O at a mean 2.00 Å in the crystal).", "r²SCAN": 0.06}, {"member": "Os_Zr in monoclinic ZrO₂", "note": "Its own record has further notes. HSE06's, DD-r²SCAN's, HISS's and r²SCAN's rest on an extended curve.", "HSE06": 0.0, "DD-r²SCAN": 0.02, "HISS": 0.0, "r²SCAN": 0.02}, {"member": "Os_Al in wurtzite AlN", "note": "Its own record has further notes. HSE06's, DD-r²SCAN's, HISS's and r²SCAN's rest on an extended curve.", "r²SCAN": 0.05}, {"member": "Os_Hf in monoclinic HfO₂", "note": "Its own record has further notes. HSE06's, DD-r²SCAN's, HISS's and r²SCAN's rest on an extended curve.", "HSE06": 0.0, "DD-r²SCAN": 0.0, "HISS": 0.0, "r²SCAN": 0.04}, {"member": "Os_Si in β-Si₃N₄", "note": "Its own record has further notes.", "HSE06": 0.06, "DD-r²SCAN": 0.0, "HISS": 0.02}, {"member": "Os_Mg in rock-salt MgO", "note": "Its own record has further notes. HSE06's, DD-r²SCAN's and HISS's rest on an extended curve."}, {"member": "Os_Si in α-quartz SiO₂", "note": "Its own record has further notes.", "HSE06": 0.03, "HISS": 0.0}, {"member": "Os_Al in α-Al₂O₃"}]}]}